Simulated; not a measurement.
{"formula": "BeTe", "space_group": "F-43m", "property": "point defect", "of": {"defect": "Cu on Be's site"}, "method": {"name": "HSE06 supercell at one k-point, with the atoms held where r²SCAN left them after a search in PBEsol, and corrected for its size", "program": "VASP 6.6.1, with our DFT code for the band gap and the permittivities, and pydefect 0.10.1 for the correction", "known_error": "Only two deep acceptors' levels were checked, which were 0.06 and 0.13 eV deeper than measured."}, "notes": ["Where Cu has a partly filled d or f shell, its levels are less sure, since its structures and spins are r²SCAN's, and a hybrid too can misplace such a shell.", "Only the nearest neighbours are listed, so longer bonds may be left out.", "The remaining notes are on the crystal's structure and ground state.", "The gap in r²SCAN is typically 20 to 30% too narrow, by our tests.", "With spin–orbit coupling a gap in r²SCAN is usually too narrow, so it needn't be nearer the real one than the gap without."], "caution": "Some of these results are doubtful; see the notes after them.", "values": {"host_band_gap_eV": 2.7, "stable_charges": [0, -1], "further_charges_may_be_stable": true, "transition_levels": [{"charges": "0/-1", "above_valence_band_eV": null, "below_conduction_band_eV": null}]}, "structure": {"cell": {"a": 5.658}, "sites": [["Be", "4a", 0, 0, 0], ["Te", "4c", 0.25, 0.25, 0.25]], "relaxed_in": "r²SCAN", "starting_structure": "a calculated one from the Materials Project"}, "ground_state": {"method": "r²SCAN", "program": "our DFT code", "energy_above_hull_meV_per_atom": 0, "magnetic_order": "none"}, "notes_on_the_results": {"notes": ["Charges from +1 to −3 were calculated, in a supercell of 54 atoms whose images lie 12.0 Å apart. There, at one mean-value k-point, away from Γ, VASP relaxed 14 defect structures with PBEsol, and then, with r²SCAN, the best at each charge that the defect held. A relaxation stops, often at its first step in the second functional, once it is predicted to gain under 4 meV more in the first or 8 meV in the second, and that gain is counted. One that runs out of steps may have up to 50 meV left. The size correction (after Kumagai and Oba) uses a static permittivity of 8.2.", "VASP then ran HSE06 on three of the defect's structures and on the perfect cell, with the atoms held. Those are the states that were stable in r²SCAN or might become so, and the hybrid hasn't tested any other charge. The valence-band top is the perfect cell's highest level, moved by r²SCAN's step from its k-point to the true top, and the gap of 2.7 eV is HSE06's by our DFT code. These values leave out spin–orbit coupling, which narrows the ground state's gap by 0.29 eV.", "A carrier is widely spread in the hybrid. In so small a cell its exchange with itself and the size correction then make its level too deep, so that isn't settled. In our tests such acceptors came out 0.15 to 0.35 eV deeper than measured.", "A charge of +1 isn't counted, since its last carriers are probably the band's own, which only so small a cell holds near the defect.", "As the Fermi level rises through the gap, the defect's charge seems to go from +1 to 0, then −1. (+1/0) isn't settled, and came out 0.02 eV above the valence-band top and 2.67 eV below the conduction-band bottom. (0/−1) isn't settled, and came out 0.57 eV above the valence-band top and 2.13 eV below the conduction-band bottom.", "Counting from the valence-band top, the study from r²SCAN's energies, in the same gap, has (0/−1) at 0.48 eV.", "At a charge of −1, it has 4 Te at 2.52 Å, where Be had 4 Te at 2.45 Å. At a charge of 0, with one unpaired electron and 51% of the atoms' spin on one Cu and two Te, it has 4 Te at 2.51 to 2.54 Å, where Be had 4 Te at 2.45 Å. At a charge of +1, it has 4 Te at 2.50 to 2.55 Å, where Be had 4 Te at 2.45 Å.", "At a charge of +1 and 0 a carrier has a wide orbital, which in so small a cell gains up to 0.11 eV too much by exchange with itself, so it may be bound that much less.", "HSE06 often makes so wide a gap too narrow, by a few tenths of an eV or, in the widest, by over 2 eV, so levels may lie further from one edge or both than is given, and one just inside the true gap may be missed."]}, "run_times": {"this_property": ["Our DFT code, r²SCAN single point (2 atoms, 6×6×6 k-mesh): 3 s on 4 vCPUs (Intel Xeon).", "Our DFT code, HSE06 single point (2 atoms, 6×6×6 k-mesh): 4 s on 16 vCPUs (Intel Xeon).", "Our DFT code, r²SCAN single point with band energies (2 atoms, 7×7×7 k-mesh, bands at 4 k-points): 6 s on 4 vCPUs (Intel Xeon).", "Our DFT code, r²SCAN DFPT Γ-point phonons, permittivity and Born charges with their ground state (2 atoms, 6×6×6 k-mesh, 6×6×6 k-mesh for the density and further k-points of its own for the field's response): 9 s on 4 vCPUs (Intel Xeon).", "pydefect, finite-size charge corrections, 21 runs: 2 to 3 s each on 4 vCPUs (AMD EPYC), summing to 45 s.", "Its runs, timed or not, include those on the perfect crystal, and the semilocal search for the defect's structures."]}}